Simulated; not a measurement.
{"material": "amorphous La₀.₆Mg₀.₄O₁.₃ on GaN", "family": "amorphous insulators on GaN and silicon carbide", "design": {"channel": "GaN", "host": "La", "guest": "Mg", "share": 0.4, "nitrogen": 0}, "what": "one periodic stack of amorphous La₀.₆Mg₀.₄O₁.₃ and GaN(0001), with two interfaces", "formula": "Ga120La28Mg19H18N120O70", "method": "Quenched from the melt with the learned potential PET-MAD, and partly relaxed in r²SCAN with the channel's inner planes held. The barriers use this stack's line-up, HSE06 edges for the channel, and dielectric-dependent PBE0 edges for the vibrating glass. The channel is two mirrored halves, whose backs are capped with hydrogen and face each other across a gap.", "check_against_measurements": {"summary": "Barriers for holes were compared with 18 photoemission values from three groups, mostly of simple oxides on GaN. A change of insulator within one group's values was 0.63 eV off, against 1.03 eV for predicting no change, but among the metal oxides alone it was hardly better than predicting no change. Barriers for electrons failed the same check (1.6 eV off, no better than no change), and oxynitrides, the interface's own dipole and the other properties are unchecked.", "properties": {"barrier for holes": {"bar": "missed, with an error in a change of 0.63 eV, where 0.5 was allowed and predicting no change gives 1.03", "least_change_taken_as_resolved": "0.65 eV"}}, "failed": {"barrier for electrons": "an error in a change of 1.63 eV, against a bar of 0.50 and 1.60 for predicting no change"}}, "known_limit": "Against 12 measured cases on GaN and SiC, ten of this method's conduction edges were within about 0.8 eV, as often high as low. MgO's was about 3 eV too low, and that of an oxide of Al and Ti 1.5 eV too high. So a change in the barrier for electrons between insulators was no better than predicting none.", "caveats": ["By our own rule, a cell is partly crystallised if its cations' strongest Bragg peak is over half a perfect crystal's. Glassy ones have 0.15 to 0.4 of it, and some lie between.", "The hybrid's gaps of these glasses can miss those of real films by about 2 eV either way. Silica's is 9.9 eV against a measured 8.9 (Afanas'ev and Stesmans, 2000), and MgO's barriers on GaN are 2.3 eV for holes and 0.1 for electrons, against a measured 1.2 and 2.8 (Supardan and colleagues, 2019)."], "against_photoemission": "This very pair wasn't compared. In the check's La₂O₃ on GaN, the barrier for holes is 0.97 eV below one group's measured value. This design may miss by another amount.", "quench_ps": 13.8, "partly_crystallised": false, "strongest_bragg_peak_of_the_cations": 0.237, "barriers_ev": {"electrons": 2.053, "holes": 0.111}, "r2scan_gap_at_one_k_point_ev": 1.404, "largest_force_left_ev_angstrom": 0.16, "structure_from_learned_potential": {"lattice_angstrom": [[9.567, 5.524, 0.0], [-9.567, 5.524, 0.0], [0.0, 0.0, 48.352]], "sites_fractional": [["Ga", 0.0062, 0.4973, 0.5829], ["Ga", 0.1643, 0.8278, 0.5809], ["Ga", 0.9992, 0.0005, 0.5724], ["Ga", 0.1705, 0.3313, 0.5846], ["Ga", 0.3336, 0.6667, 0.5811], ["Ga", 0.3327, 0.1556, 0.5822], ["Ga", 0.5052, 0.4957, 0.5816], ["Ga", 0.6678, 0.8263, 0.5785], ["Ga", 0.5029, 0.9938, 0.5806], ["Ga", 0.665, 0.3278, 0.5732], ["Ga", 0.834, 0.6644, 0.5684], ["Ga", 0.838, 0.1649, 0.5833], ["N", 0.1647, 0.6628, 0.5667], ["N", 0.3335, 0.9923, 0.5673], ["N", 0.1703, 0.1655, 0.5679], ["N", 0.3365, 0.4964, 0.5688], ["N", 0.5028, 0.8291, 0.5664], ["N", 0.4964, 0.3251, 0.5671], ["N", 0.6648, 0.6594, 0.5643], ["N", 0.8321, 0.9991, 0.5661], ["N", 0.672, 0.1645, 0.5672], ["N", 0.8356, 0.496, 0.5672], ["N", 0.0006, 0.834, 0.5649], ["N", 0.0043, 0.3299, 0.5686], ["Ga", 0.1669, 0.6659, 0.5269], ["Ga", 0.3337, 0.9991, 0.527], ["Ga", 0.1699, 0.1702, 0.5264], ["Ga", 0.3329, 0.4996, 0.5279], ["Ga", 0.4989, 0.8322, 0.5265], ["Ga", 0.4976, 0.3326, 0.5261], ["Ga", 0.6627, 0.6658, 0.5245], ["Ga", 0.8314, 0.0005, 0.5256], ["Ga", 0.6673, 0.1637, 0.5261], ["Ga", 0.8354, 0.4972, 0.5247], ["Ga", 0.0036, 0.8355, 0.524], ["Ga", 0.0013, 0.3325, 0.528], ["N", 0.0, 0.5, 0.5133], ["N", 0.1667, 0.8333, 0.5133], ["N", 0.0, 0.0, 0.5133], ["N", 0.1667, 0.3333, 0.5133], ["N", 0.3333, 0.6667, 0.5133], ["N", 0.3333, 0.1667, 0.5133], ["N", 0.5, 0.5, 0.5133], ["N", 0.6667, 0.8333, 0.5133], ["N", 0.5, 0.0, 0.5133], ["N", 0.6667, 0.3333, 0.5133], ["N", 0.8333, 0.6667, 0.5133], ["N", 0.8333, 0.1667, 0.5133], ["Ga", 0.0, 0.5, 0.4728], ["Ga", 0.1667, 0.8333, 0.4728], ["Ga", 0.0, 0.0, 0.4728], ["Ga", 0.1667, 0.3333, 0.4728], ["Ga", 0.3333, 0.6667, 0.4728], ["Ga", 0.3333, 0.1667, 0.4728], ["Ga", 0.5, 0.5, 0.4728], ["Ga", 0.6667, 0.8333, 0.4728], ["Ga", 0.5, 0.0, 0.4728], ["Ga", 0.6667, 0.3333, 0.4728], ["Ga", 0.8333, 0.6667, 0.4728], ["Ga", 0.8333, 0.1667, 0.4728], ["N", 0.1667, 0.6667, 0.4596], ["N", 0.3333, 1.0, 0.4596], ["N", 0.1667, 0.1667, 0.4596], ["N", 0.3333, 0.5, 0.4596], ["N", 0.5, 0.8333, 0.4596], ["N", 0.5, 0.3333, 0.4596], ["N", 0.6667, 0.6667, 0.4596], ["N", 0.8333, 1.0, 0.4596], ["N", 0.6667, 0.1667, 0.4596], ["N", 0.8333, 0.5, 0.4596], ["N", 0.0, 0.8333, 0.4596], ["N", 1.0, 0.3333, 0.4596], ["Ga", 0.1667, 0.6667, 0.4191], ["Ga", 0.3333, 1.0, 0.4191], ["Ga", 0.1667, 0.1667, 0.4191], ["Ga", 0.3333, 0.5, 0.4191], ["Ga", 0.5, 0.8333, 0.4191], ["Ga", 0.5, 0.3333, 0.4191], ["Ga", 0.6667, 0.6667, 0.4191], ["Ga", 0.8333, 1.0, 0.4191], ["Ga", 0.6667, 0.1667, 0.4191], ["Ga", 0.8333, 0.5, 0.4191], ["Ga", 0.0, 0.8333, 0.4191], ["Ga", 1.0, 0.3333, 0.4191], ["N", 0.0, 0.5, 0.4059], ["N", 0.1667, 0.8333, 0.4059], ["N", 0.0, 0.0, 0.4059], ["N", 0.1667, 0.3333, 0.4059], ["N", 0.3333, 0.6667, 0.4059], ["N", 0.3333, 0.1667, 0.4059], ["N", 0.5, 0.5, 0.4059], ["N", 0.6667, 0.8333, 0.4059], ["N", 0.5, 0.0, 0.4059], ["N", 0.6667, 0.3333, 0.4059], ["N", 0.8333, 0.6667, 0.4059], ["N", 0.8333, 0.1667, 0.4059], ["Ga", 0.0, 0.5, 0.3654], ["Ga", 0.1667, 0.8333, 0.3654], ["Ga", 0.0, 0.0, 0.3654], ["Ga", 0.1667, 0.3333, 0.3654], ["Ga", 0.3333, 0.6667, 0.3654], ["Ga", 0.3333, 0.1667, 0.3654], ["Ga", 0.5, 0.5, 0.3654], ["Ga", 0.6667, 0.8333, 0.3654], ["Ga", 0.5, 0.0, 0.3654], ["Ga", 0.6667, 0.3333, 0.3654], ["Ga", 0.8333, 0.6667, 0.3654], ["Ga", 0.8333, 0.1667, 0.3654], ["N", 0.1667, 0.6667, 0.3522], ["N", 0.3333, 1.0, 0.3522], ["N", 0.1667, 0.1667, 0.3522], ["N", 0.3333, 0.5, 0.3522], ["N", 0.5, 0.8333, 0.3522], ["N", 0.5, 0.3333, 0.3522], ["N", 0.6667, 0.6667, 0.3522], ["N", 0.8333, 1.0, 0.3522], ["N", 0.6667, 0.1667, 0.3522], ["N", 0.8333, 0.5, 0.3522], ["N", 0.0, 0.8333, 0.3522], ["N", 1.0, 0.3333, 0.3522], ["H", 0.3333, 1.0, 0.3311], ["H", 0.1667, 0.1667, 0.3311], ["H", 0.3333, 0.5, 0.3311], ["H", 0.5, 0.8333, 0.3311], ["H", 0.6667, 0.6667, 0.3311], ["H", 0.6667, 0.1667, 0.3311], ["H", 0.8333, 0.5, 0.3311], ["H", 0.0, 0.8333, 0.3311], ["H", 1.0, 0.3333, 0.3311], ["Ga", 0.0002, 0.5036, 0.9981], ["Ga", 0.1719, 0.8378, 0.9989], ["Ga", 0.9988, 0.0001, 0.9986], ["Ga", 0.1672, 0.3339, 0.9978], ["Ga", 0.3309, 0.6642, 0.9994], ["Ga", 0.3333, 0.164, 0.0008], ["Ga", 0.4994, 0.4981, 0.9994], ["Ga", 0.6669, 0.8246, 0.0001], ["Ga", 0.5084, 0.9962, 0.0007], ["Ga", 0.6737, 0.3343, 0.0024], ["Ga", 0.8351, 0.6648, 1.0], ["Ga", 0.8355, 0.1666, 0.0094], ["N", 0.1661, 0.6678, 0.0127], ["N", 0.3405, 0.0002, 0.0128], ["N", 0.1665, 0.1673, 0.0124], ["N", 0.3319, 0.4973, 0.0126], ["N", 0.5012, 0.8269, 0.0135], ["N", 0.5015, 0.3311, 0.0132], ["N", 0.6677, 0.6619, 0.0138], ["N", 0.8304, 0.9958, 0.0137], ["N", 0.6677, 0.1646, 0.0151], ["N", 0.8381, 0.5011, 0.0142], ["N", 0.0026, 0.8363, 0.0124], ["N", 0.0023, 0.3366, 0.0127], ["Ga", 0.1669, 0.6673, 0.0532], ["Ga", 0.3338, 0.9996, 0.0535], ["Ga", 0.1666, 0.167, 0.0532], ["Ga", 0.3336, 0.5, 0.0531], ["Ga", 0.4999, 0.8318, 0.0537], ["Ga", 0.4997, 0.3335, 0.0536], ["Ga", 0.6667, 0.6654, 0.0538], ["Ga", 0.8329, 0.9966, 0.0548], ["Ga", 0.6644, 0.1662, 0.0555], ["Ga", 0.8348, 0.501, 0.054], ["Ga", 0.0007, 0.8336, 0.0531], ["Ga", 0.0036, 0.3372, 0.0543], ["N", 0.0, 0.5, 0.067], ["N", 0.1667, 0.8333, 0.067], ["N", 0.0, 0.0, 0.067], ["N", 0.1667, 0.3333, 0.067], ["N", 0.3333, 0.6667, 0.067], ["N", 0.3333, 0.1667, 0.067], ["N", 0.5, 0.5, 0.067], ["N", 0.6667, 0.8333, 0.067], ["N", 0.5, 0.0, 0.067], ["N", 0.6667, 0.3333, 0.067], ["N", 0.8333, 0.6667, 0.067], ["N", 0.8333, 0.1667, 0.067], ["Ga", 0.0, 0.5, 0.1074], ["Ga", 0.1667, 0.8333, 0.1074], ["Ga", 0.0, 0.0, 0.1074], ["Ga", 0.1667, 0.3333, 0.1074], ["Ga", 0.3333, 0.6667, 0.1074], ["Ga", 0.3333, 0.1667, 0.1074], ["Ga", 0.5, 0.5, 0.1074], ["Ga", 0.6667, 0.8333, 0.1074], ["Ga", 0.5, 0.0, 0.1074], ["Ga", 0.6667, 0.3333, 0.1074], ["Ga", 0.8333, 0.6667, 0.1074], ["Ga", 0.8333, 0.1667, 0.1074], ["N", 0.1667, 0.6667, 0.1207], ["N", 0.3333, 1.0, 0.1207], ["N", 0.1667, 0.1667, 0.1207], ["N", 0.3333, 0.5, 0.1207], ["N", 0.5, 0.8333, 0.1207], ["N", 0.5, 0.3333, 0.1207], ["N", 0.6667, 0.6667, 0.1207], ["N", 0.8333, 1.0, 0.1207], ["N", 0.6667, 0.1667, 0.1207], ["N", 0.8333, 0.5, 0.1207], ["N", 0.0, 0.8333, 0.1207], ["N", 1.0, 0.3333, 0.1207], ["Ga", 0.1667, 0.6667, 0.1611], ["Ga", 0.3333, 1.0, 0.1611], ["Ga", 0.1667, 0.1667, 0.1611], ["Ga", 0.3333, 0.5, 0.1611], ["Ga", 0.5, 0.8333, 0.1611], ["Ga", 0.5, 0.3333, 0.1611], ["Ga", 0.6667, 0.6667, 0.1611], ["Ga", 0.8333, 1.0, 0.1611], ["Ga", 0.6667, 0.1667, 0.1611], ["Ga", 0.8333, 0.5, 0.1611], ["Ga", 0.0, 0.8333, 0.1611], ["Ga", 1.0, 0.3333, 0.1611], ["N", 0.0, 0.5, 0.1744], ["N", 0.1667, 0.8333, 0.1744], ["N", 0.0, 0.0, 0.1744], ["N", 0.1667, 0.3333, 0.1744], ["N", 0.3333, 0.6667, 0.1744], ["N", 0.3333, 0.1667, 0.1744], ["N", 0.5, 0.5, 0.1744], ["N", 0.6667, 0.8333, 0.1744], ["N", 0.5, 0.0, 0.1744], ["N", 0.6667, 0.3333, 0.1744], ["N", 0.8333, 0.6667, 0.1744], ["N", 0.8333, 0.1667, 0.1744], ["Ga", 0.0, 0.5, 0.2149], ["Ga", 0.1667, 0.8333, 0.2149], ["Ga", 0.0, 0.0, 0.2149], ["Ga", 0.1667, 0.3333, 0.2149], ["Ga", 0.3333, 0.6667, 0.2149], ["Ga", 0.3333, 0.1667, 0.2149], ["Ga", 0.5, 0.5, 0.2149], ["Ga", 0.6667, 0.8333, 0.2149], ["Ga", 0.5, 0.0, 0.2149], ["Ga", 0.6667, 0.3333, 0.2149], ["Ga", 0.8333, 0.6667, 0.2149], ["Ga", 0.8333, 0.1667, 0.2149], ["N", 0.1667, 0.6667, 0.2281], ["N", 0.3333, 1.0, 0.2281], ["N", 0.1667, 0.1667, 0.2281], ["N", 0.3333, 0.5, 0.2281], ["N", 0.5, 0.8333, 0.2281], ["N", 0.5, 0.3333, 0.2281], ["N", 0.6667, 0.6667, 0.2281], ["N", 0.8333, 1.0, 0.2281], ["N", 0.6667, 0.1667, 0.2281], ["N", 0.8333, 0.5, 0.2281], ["N", 0.0, 0.8333, 0.2281], ["N", 1.0, 0.3333, 0.2281], ["H", 0.3333, 1.0, 0.2492], ["H", 0.1667, 0.1667, 0.2492], ["H", 0.3333, 0.5, 0.2492], ["H", 0.5, 0.8333, 0.2492], ["H", 0.6667, 0.6667, 0.2492], ["H", 0.6667, 0.1667, 0.2492], ["H", 0.8333, 0.5, 0.2492], ["H", 0.0, 0.8333, 0.2492], ["H", 1.0, 0.3333, 0.2492], ["Mg", 0.3817, 0.0134, 0.75], ["O", 0.5304, 0.0033, 0.6174], ["O", 0.974, 0.9008, 0.7818], ["La", 0.3008, 0.2781, 0.719], ["O", 0.9748, 0.6598, 0.9081], ["La", 0.6158, 0.7867, 0.8751], ["Mg", 0.285, 0.8855, 0.8124], ["O", 0.7783, 0.2516, 0.8334], ["La", 0.9755, 0.4682, 0.8184], ["O", 0.2295, 0.0319, 0.7273], ["O", 0.5458, 0.9877, 0.9635], ["O", 0.6861, 0.9842, 0.8527], ["La", 0.2683, 0.4655, 0.8687], ["O", 0.9779, 0.0297, 0.9622], ["La", 0.6675, 0.941, 0.6457], ["O", 0.3383, 0.167, 0.9619], ["La", 0.0544, 0.1323, 0.7943], ["O", 0.8091, 0.355, 0.6761], ["La", 0.9102, 0.1598, 0.8652], ["Mg", 0.1168, 0.8797, 0.6522], ["La", 0.7972, 0.668, 0.6346], ["O", 0.2034, 0.2856, 0.7592], ["O", 0.0762, 0.3595, 0.8433], ["O", 0.5181, 0.7211, 0.6811], ["O", 0.7958, 0.0834, 0.6833], ["O", 0.8376, 0.6532, 0.9623], ["O", 0.4575, 0.0356, 0.8281], ["La", 0.658, 0.0711, 0.8014], ["O", 0.9538, 0.0733, 0.9061], ["O", 0.6709, 0.8073, 0.9615], ["O", 0.1697, 0.5313, 0.9027], ["O", 0.2829, 0.871, 0.6634], ["O", 0.9968, 0.4915, 0.6201], ["Mg", 0.0153, 0.703, 0.9466], ["La", 0.8781, 0.5508, 0.6996], ["La", 0.792, 0.0468, 0.9381], ["O", 0.7285, 0.6729, 0.8521], ["O", 0.8181, 0.8464, 0.6639], ["O", 0.1495, 0.3426, 0.9597], ["La", 0.9315, 0.7852, 0.8246], ["O", 0.6863, 0.5516, 0.6728], ["Mg", 0.4131, 0.0405, 0.6398], ["O", 0.2293, 0.6895, 0.8147], ["O", 0.007, 0.0364, 0.8392], ["O", 0.185, 0.5478, 0.6685], ["La", 0.2635, 0.1196, 0.8522], ["La", 0.951, 0.0096, 0.6969], ["O", 0.3274, 0.6682, 0.9615], ["La", 0.5791, 0.4691, 0.8243], ["Mg", 0.6762, 0.6411, 0.9451], ["La", 0.3879, 0.5432, 0.646], ["O", 0.5097, 0.4886, 0.9616], ["O", 0.5163, 0.4969, 0.7747], ["La", 0.6542, 0.3844, 0.7608], ["La", 0.1586, 0.177, 0.9334], ["O", 0.8047, 0.5477, 0.7972], ["O", 0.8123, 0.7606, 0.723], ["La", 0.0224, 0.3499, 0.7437], ["Mg", 0.5057, 0.3702, 0.8946], ["O", 0.3672, 0.3522, 0.6717], ["La", 0.0492, 0.8197, 0.7478], ["Mg", 0.6834, 0.707, 0.6908], ["O", 0.3928, 0.7159, 0.8636], ["Mg", 0.5459, 0.355, 0.676], ["Mg", 0.2317, 0.6668, 0.771], ["La", 0.9797, 0.3254, 0.6537], ["O", 0.9531, 0.6093, 0.8527], ["O", 0.9847, 0.6921, 0.6641], ["Mg", 0.2477, 0.2071, 0.6451], ["O", 0.1015, 0.7993, 0.6159], ["O", 0.5901, 0.8891, 0.9135], ["O", 0.3294, 0.974, 0.8897], ["O", 0.1495, 0.0477, 0.6709], ["Mg", 0.4099, 0.7106, 0.8229], ["O", 0.5623, 0.8225, 0.7963], ["La", 0.1738, 0.7306, 0.8764], ["O", 0.1338, 0.4644, 0.7824], ["O", 0.0064, 0.5183, 0.9595], ["Mg", 0.1552, 0.6682, 0.6392], ["O", 0.5584, 0.1499, 0.7657], ["O", 0.5405, 0.2477, 0.9171], ["O", 0.2899, 0.2548, 0.8145], ["O", 0.1855, 0.321, 0.6225], ["O", 0.0821, 0.251, 0.7042], ["O", 0.8445, 0.1455, 0.6203], ["O", 0.701, 0.8072, 0.6143], ["O", 0.8194, 0.3659, 0.7348], ["Mg", 0.3141, 0.4218, 0.7901], ["Mg", 0.1718, 0.516, 0.9428], ["La", 0.5931, 0.7198, 0.7602], ["La", 0.5763, 0.1223, 0.8696], ["O", 0.3252, 0.1301, 0.6191], ["O", 0.6823, 0.3199, 0.9651], ["O", 0.2478, 0.8617, 0.7726], ["O", 0.4159, 0.5385, 0.8258], ["O", 0.3234, 0.6756, 0.6182], ["La", 0.3866, 0.0106, 0.9357], ["La", 0.317, 0.7203, 0.7028], ["La", 0.8109, 0.4074, 0.9261], ["O", 0.8767, 0.1578, 0.7731], ["O", 0.7897, 0.2147, 0.9035], ["O", 0.5521, 0.3436, 0.7176], ["O", 0.4925, 0.1583, 0.6724], ["O", 0.6628, 0.5543, 0.9072], ["O", 0.5531, 0.5048, 0.6177], ["La", 0.6581, 0.1669, 0.7063], ["O", 0.5236, 0.3051, 0.8583], ["O", 0.1817, 0.8576, 0.9606], ["Mg", 0.3206, 0.0153, 0.6922], ["O", 0.1569, 0.8879, 0.8393], ["Mg", 0.5191, 0.3257, 0.9527], ["Mg", 0.8267, 0.6255, 0.8814], ["Mg", 0.5031, 0.8004, 0.9483], ["O", 0.2996, 0.2929, 0.8918], ["O", 0.3799, 0.6627, 0.7463], ["O", 0.4365, 0.9599, 0.7159], ["O", 0.0964, 0.6386, 0.7329]]}, "structure_after_r2scan": {"lattice_angstrom": [[9.567, 5.524, 0.0], [-9.567, 5.524, 0.0], [0.0, 0.0, 48.352]], "sites_fractional": [["Ga", 0.0042, 0.5015, 0.5829], ["Ga", 0.1649, 0.8329, 0.5803], ["Ga", 0.9994, 0.0037, 0.5733], ["Ga", 0.1687, 0.3382, 0.5847], ["Ga", 0.3301, 0.6723, 0.5812], ["Ga", 0.329, 0.1604, 0.5822], ["Ga", 0.5022, 0.4992, 0.5833], ["Ga", 0.6627, 0.8297, 0.5795], ["Ga", 0.5005, 0.9995, 0.581], ["Ga", 0.6636, 0.3302, 0.5743], ["Ga", 0.8352, 0.6681, 0.5704], ["Ga", 0.8378, 0.17, 0.5837], ["N", 0.1618, 0.6665, 0.5662], ["N", 0.3328, 0.9984, 0.567], ["N", 0.1677, 0.1708, 0.5676], ["N", 0.3365, 0.5029, 0.569], ["N", 0.5001, 0.8346, 0.5664], ["N", 0.4959, 0.3299, 0.5676], ["N", 0.6653, 0.6633, 0.5657], ["N", 0.8307, 0.0007, 0.5669], ["N", 0.6714, 0.1679, 0.567], ["N", 0.8334, 0.4985, 0.5669], ["N", 0.9997, 0.8374, 0.5645], ["N", 0.0027, 0.3345, 0.5684], ["Ga", 0.1664, 0.6662, 0.5269], ["Ga", 0.3337, 0.9999, 0.5272], ["Ga", 0.1693, 0.1705, 0.5267], ["Ga", 0.333, 0.5005, 0.5283], ["Ga", 0.4985, 0.833, 0.5268], ["Ga", 0.4976, 0.3332, 0.5268], ["Ga", 0.6631, 0.6659, 0.5256], ["Ga", 0.8312, 0.0006, 0.5263], ["Ga", 0.6674, 0.1645, 0.5265], ["Ga", 0.8352, 0.498, 0.5253], ["Ga", 0.0028, 0.8353, 0.5243], ["Ga", 0.0011, 0.3333, 0.5282], ["N", 0.0, 0.5, 0.5133], ["N", 0.1667, 0.8333, 0.5133], ["N", 0.0, 0.0, 0.5133], ["N", 0.1667, 0.3333, 0.5133], ["N", 0.3333, 0.6667, 0.5133], ["N", 0.3333, 0.1667, 0.5133], ["N", 0.5, 0.5, 0.5133], ["N", 0.6667, 0.8333, 0.5133], ["N", 0.5, 0.0, 0.5133], ["N", 0.6667, 0.3333, 0.5133], ["N", 0.8333, 0.6667, 0.5133], ["N", 0.8333, 0.1667, 0.5133], ["Ga", 0.0, 0.5, 0.4728], ["Ga", 0.1667, 0.8333, 0.4728], ["Ga", 0.0, 0.0, 0.4728], ["Ga", 0.1667, 0.3333, 0.4728], ["Ga", 0.3333, 0.6667, 0.4728], ["Ga", 0.3333, 0.1667, 0.4728], ["Ga", 0.5, 0.5, 0.4728], ["Ga", 0.6667, 0.8333, 0.4728], ["Ga", 0.5, 0.0, 0.4728], ["Ga", 0.6667, 0.3333, 0.4728], ["Ga", 0.8333, 0.6667, 0.4728], ["Ga", 0.8333, 0.1667, 0.4728], ["N", 0.1667, 0.6667, 0.4596], ["N", 0.3333, 1.0, 0.4596], ["N", 0.1667, 0.1667, 0.4596], ["N", 0.3333, 0.5, 0.4596], ["N", 0.5, 0.8333, 0.4596], ["N", 0.5, 0.3333, 0.4596], ["N", 0.6667, 0.6667, 0.4596], ["N", 0.8333, 1.0, 0.4596], ["N", 0.6667, 0.1667, 0.4596], ["N", 0.8333, 0.5, 0.4596], ["N", 0.0, 0.8333, 0.4596], ["N", 1.0, 0.3333, 0.4596], ["Ga", 0.1667, 0.6667, 0.4191], ["Ga", 0.3333, 1.0, 0.4191], ["Ga", 0.1667, 0.1667, 0.4191], ["Ga", 0.3333, 0.5, 0.4191], ["Ga", 0.5, 0.8333, 0.4191], ["Ga", 0.5, 0.3333, 0.4191], ["Ga", 0.6667, 0.6667, 0.4191], ["Ga", 0.8333, 1.0, 0.4191], ["Ga", 0.6667, 0.1667, 0.4191], ["Ga", 0.8333, 0.5, 0.4191], ["Ga", 0.0, 0.8333, 0.4191], ["Ga", 1.0, 0.3333, 0.4191], ["N", 0.0, 0.5, 0.4059], ["N", 0.1667, 0.8333, 0.4059], ["N", 0.0, 0.0, 0.4059], ["N", 0.1667, 0.3333, 0.4059], ["N", 0.3333, 0.6667, 0.4059], ["N", 0.3333, 0.1667, 0.4059], ["N", 0.5, 0.5, 0.4059], ["N", 0.6667, 0.8333, 0.4059], ["N", 0.5, 0.0, 0.4059], ["N", 0.6667, 0.3333, 0.4059], ["N", 0.8333, 0.6667, 0.4059], ["N", 0.8333, 0.1667, 0.4059], ["Ga", 0.0, 0.5, 0.3654], ["Ga", 0.1667, 0.8333, 0.3654], ["Ga", 0.0, 0.0, 0.3654], ["Ga", 0.1667, 0.3333, 0.3654], ["Ga", 0.3333, 0.6667, 0.3654], ["Ga", 0.3333, 0.1667, 0.3654], ["Ga", 0.5, 0.5, 0.3654], ["Ga", 0.6667, 0.8333, 0.3654], ["Ga", 0.5, 0.0, 0.3654], ["Ga", 0.6667, 0.3333, 0.3654], ["Ga", 0.8333, 0.6667, 0.3654], ["Ga", 0.8333, 0.1667, 0.3654], ["N", 0.1667, 0.6667, 0.3522], ["N", 0.3333, 1.0, 0.3522], ["N", 0.1667, 0.1667, 0.3522], ["N", 0.3333, 0.5, 0.3522], ["N", 0.5, 0.8333, 0.3522], ["N", 0.5, 0.3333, 0.3522], ["N", 0.6667, 0.6667, 0.3522], ["N", 0.8333, 1.0, 0.3522], ["N", 0.6667, 0.1667, 0.3522], ["N", 0.8333, 0.5, 0.3522], ["N", 0.0, 0.8333, 0.3522], ["N", 1.0, 0.3333, 0.3522], ["H", 0.3333, 1.0, 0.3311], ["H", 0.1667, 0.1667, 0.3311], ["H", 0.3333, 0.5, 0.3311], ["H", 0.5, 0.8333, 0.3311], ["H", 0.6667, 0.6667, 0.3311], ["H", 0.6667, 0.1667, 0.3311], ["H", 0.8333, 0.5, 0.3311], ["H", 0.0, 0.8333, 0.3311], ["H", 1.0, 0.3333, 0.3311], ["Ga", 0.9984, 0.5062, 0.9977], ["Ga", 0.1702, 0.8395, 0.9991], ["Ga", 0.9969, 0.0029, 0.9982], ["Ga", 0.1661, 0.3366, 0.9979], ["Ga", 0.3281, 0.6646, 0.9989], ["Ga", 0.3308, 0.1664, 0.001], ["Ga", 0.4985, 0.5016, 0.9999], ["Ga", 0.6653, 0.8272, 0.0006], ["Ga", 0.5054, 0.9972, 0.0001], ["Ga", 0.6708, 0.3358, 0.0019], ["Ga", 0.8336, 0.667, 0.0002], ["Ga", 0.8351, 0.1684, 0.0091], ["N", 0.1646, 0.6693, 0.0128], ["N", 0.3392, 0.0024, 0.013], ["N", 0.1642, 0.1694, 0.0127], ["N", 0.3307, 0.4998, 0.0129], ["N", 0.4984, 0.8283, 0.0135], ["N", 0.4999, 0.3336, 0.0135], ["N", 0.6671, 0.6645, 0.0142], ["N", 0.8294, 0.9977, 0.0142], ["N", 0.6664, 0.1659, 0.0147], ["N", 0.836, 0.5022, 0.0141], ["N", 0.0015, 0.8388, 0.0126], ["N", 0.0009, 0.3392, 0.0128], ["Ga", 0.1667, 0.6674, 0.0529], ["Ga", 0.3337, 0.9999, 0.0533], ["Ga", 0.1661, 0.1673, 0.053], ["Ga", 0.3334, 0.5003, 0.053], ["Ga", 0.4993, 0.8319, 0.0534], ["Ga", 0.4996, 0.3338, 0.0535], ["Ga", 0.6667, 0.6657, 0.0538], ["Ga", 0.8329, 0.997, 0.0546], ["Ga", 0.6642, 0.1663, 0.055], ["Ga", 0.8346, 0.5011, 0.0537], ["Ga", 0.0005, 0.8341, 0.0529], ["Ga", 0.0035, 0.3376, 0.054], ["N", 0.0, 0.5, 0.067], ["N", 0.1667, 0.8333, 0.067], ["N", 0.0, 0.0, 0.067], ["N", 0.1667, 0.3333, 0.067], ["N", 0.3333, 0.6667, 0.067], ["N", 0.3333, 0.1667, 0.067], ["N", 0.5, 0.5, 0.067], ["N", 0.6667, 0.8333, 0.067], ["N", 0.5, 0.0, 0.067], ["N", 0.6667, 0.3333, 0.067], ["N", 0.8333, 0.6667, 0.067], ["N", 0.8333, 0.1667, 0.067], ["Ga", 0.0, 0.5, 0.1074], ["Ga", 0.1667, 0.8333, 0.1074], ["Ga", 0.0, 0.0, 0.1074], ["Ga", 0.1667, 0.3333, 0.1074], ["Ga", 0.3333, 0.6667, 0.1074], ["Ga", 0.3333, 0.1667, 0.1074], ["Ga", 0.5, 0.5, 0.1074], ["Ga", 0.6667, 0.8333, 0.1074], ["Ga", 0.5, 0.0, 0.1074], ["Ga", 0.6667, 0.3333, 0.1074], ["Ga", 0.8333, 0.6667, 0.1074], ["Ga", 0.8333, 0.1667, 0.1074], ["N", 0.1667, 0.6667, 0.1207], ["N", 0.3333, 1.0, 0.1207], ["N", 0.1667, 0.1667, 0.1207], ["N", 0.3333, 0.5, 0.1207], ["N", 0.5, 0.8333, 0.1207], ["N", 0.5, 0.3333, 0.1207], ["N", 0.6667, 0.6667, 0.1207], ["N", 0.8333, 1.0, 0.1207], ["N", 0.6667, 0.1667, 0.1207], ["N", 0.8333, 0.5, 0.1207], ["N", 0.0, 0.8333, 0.1207], ["N", 1.0, 0.3333, 0.1207], ["Ga", 0.1667, 0.6667, 0.1611], ["Ga", 0.3333, 1.0, 0.1611], ["Ga", 0.1667, 0.1667, 0.1611], ["Ga", 0.3333, 0.5, 0.1611], ["Ga", 0.5, 0.8333, 0.1611], ["Ga", 0.5, 0.3333, 0.1611], ["Ga", 0.6667, 0.6667, 0.1611], ["Ga", 0.8333, 1.0, 0.1611], ["Ga", 0.6667, 0.1667, 0.1611], ["Ga", 0.8333, 0.5, 0.1611], ["Ga", 0.0, 0.8333, 0.1611], ["Ga", 1.0, 0.3333, 0.1611], ["N", 0.0, 0.5, 0.1744], ["N", 0.1667, 0.8333, 0.1744], ["N", 0.0, 0.0, 0.1744], ["N", 0.1667, 0.3333, 0.1744], ["N", 0.3333, 0.6667, 0.1744], ["N", 0.3333, 0.1667, 0.1744], ["N", 0.5, 0.5, 0.1744], ["N", 0.6667, 0.8333, 0.1744], ["N", 0.5, 0.0, 0.1744], ["N", 0.6667, 0.3333, 0.1744], ["N", 0.8333, 0.6667, 0.1744], ["N", 0.8333, 0.1667, 0.1744], ["Ga", 0.0, 0.5, 0.2149], ["Ga", 0.1667, 0.8333, 0.2149], ["Ga", 0.0, 0.0, 0.2149], ["Ga", 0.1667, 0.3333, 0.2149], ["Ga", 0.3333, 0.6667, 0.2149], ["Ga", 0.3333, 0.1667, 0.2149], ["Ga", 0.5, 0.5, 0.2149], ["Ga", 0.6667, 0.8333, 0.2149], ["Ga", 0.5, 0.0, 0.2149], ["Ga", 0.6667, 0.3333, 0.2149], ["Ga", 0.8333, 0.6667, 0.2149], ["Ga", 0.8333, 0.1667, 0.2149], ["N", 0.1667, 0.6667, 0.2281], ["N", 0.3333, 1.0, 0.2281], ["N", 0.1667, 0.1667, 0.2281], ["N", 0.3333, 0.5, 0.2281], ["N", 0.5, 0.8333, 0.2281], ["N", 0.5, 0.3333, 0.2281], ["N", 0.6667, 0.6667, 0.2281], ["N", 0.8333, 1.0, 0.2281], ["N", 0.6667, 0.1667, 0.2281], ["N", 0.8333, 0.5, 0.2281], ["N", 0.0, 0.8333, 0.2281], ["N", 1.0, 0.3333, 0.2281], ["H", 0.3333, 1.0, 0.2492], ["H", 0.1667, 0.1667, 0.2492], ["H", 0.3333, 0.5, 0.2492], ["H", 0.5, 0.8333, 0.2492], ["H", 0.6667, 0.6667, 0.2492], ["H", 0.6667, 0.1667, 0.2492], ["H", 0.8333, 0.5, 0.2492], ["H", 0.0, 0.8333, 0.2492], ["H", 1.0, 0.3333, 0.2492], ["Mg", 0.3635, 0.0614, 0.7502], ["O", 0.5236, 0.024, 0.6175], ["O", 0.9481, 0.9422, 0.7849], ["La", 0.2882, 0.326, 0.7234], ["O", 0.9652, 0.6757, 0.9075], ["La", 0.5923, 0.8145, 0.8691], ["Mg", 0.2585, 0.9197, 0.8125], ["O", 0.7424, 0.296, 0.8368], ["La", 0.9438, 0.4871, 0.8166], ["O", 0.2055, 0.0751, 0.7269], ["O", 0.5359, 0.986, 0.9629], ["O", 0.6696, 0.0285, 0.8528], ["La", 0.2453, 0.4778, 0.8649], ["O", 0.9725, 0.038, 0.9626], ["La", 0.6601, 0.9633, 0.6468], ["O", 0.3321, 0.1739, 0.9628], ["La", 0.025, 0.1747, 0.8007], ["O", 0.8144, 0.389, 0.6753], ["La", 0.8923, 0.1909, 0.8683], ["Mg", 0.1134, 0.9079, 0.6498], ["La", 0.7753, 0.6839, 0.6374], ["O", 0.1629, 0.3001, 0.7626], ["O", 0.0466, 0.3717, 0.8393], ["O", 0.5064, 0.7547, 0.6807], ["O", 0.7849, 0.1121, 0.6832], ["O", 0.8362, 0.6605, 0.9628], ["O", 0.4224, 0.0689, 0.8308], ["La", 0.6284, 0.1119, 0.8036], ["O", 0.9516, 0.1027, 0.907], ["O", 0.6667, 0.8122, 0.9627], ["O", 0.136, 0.5178, 0.901], ["O", 0.2773, 0.9058, 0.6646], ["O", 0.9891, 0.5025, 0.6196], ["Mg", 0.0129, 0.7139, 0.946], ["La", 0.8905, 0.5856, 0.6993], ["La", 0.7818, 0.0485, 0.9381], ["O", 0.6997, 0.6851, 0.8542], ["O", 0.8059, 0.8715, 0.6648], ["O", 0.1484, 0.3507, 0.9603], ["La", 0.9048, 0.813, 0.8258], ["O", 0.6752, 0.5822, 0.6777], ["Mg", 0.4067, 0.0635, 0.6398], ["O", 0.1978, 0.722, 0.815], ["O", 0.9798, 0.0578, 0.8435], ["O", 0.1721, 0.5768, 0.6694], ["La", 0.2416, 0.1407, 0.8541], ["La", 0.9493, 0.0439, 0.6966], ["O", 0.3206, 0.6657, 0.9611], ["La", 0.5526, 0.4838, 0.8238], ["Mg", 0.6756, 0.6512, 0.9455], ["La", 0.377, 0.5708, 0.6475], ["O", 0.509, 0.4984, 0.9624], ["O", 0.4719, 0.509, 0.7683], ["La", 0.6341, 0.422, 0.7589], ["La", 0.1541, 0.1878, 0.9326], ["O", 0.7735, 0.5844, 0.7964], ["O", 0.7922, 0.8166, 0.7264], ["La", 0.0005, 0.3792, 0.7454], ["Mg", 0.4892, 0.3943, 0.8964], ["O", 0.3477, 0.3803, 0.6732], ["La", 0.028, 0.8696, 0.75], ["Mg", 0.6721, 0.7444, 0.6934], ["O", 0.3605, 0.7312, 0.8627], ["Mg", 0.5259, 0.3859, 0.6773], ["Mg", 0.2122, 0.7108, 0.769], ["La", 0.9749, 0.3437, 0.6554], ["O", 0.9283, 0.6292, 0.8514], ["O", 0.9751, 0.7209, 0.6618], ["Mg", 0.2467, 0.2339, 0.645], ["O", 0.1017, 0.8163, 0.6148], ["O", 0.5925, 0.8766, 0.9134], ["O", 0.2979, 0.9869, 0.8917], ["O", 0.1384, 0.0723, 0.6692], ["Mg", 0.3766, 0.738, 0.8213], ["O", 0.5391, 0.8669, 0.7983], ["La", 0.1526, 0.7525, 0.8734], ["O", 0.1301, 0.5117, 0.7805], ["O", 0.0015, 0.5246, 0.9594], ["Mg", 0.1378, 0.6818, 0.6385], ["O", 0.5269, 0.1954, 0.7708], ["O", 0.5153, 0.2558, 0.9163], ["O", 0.2652, 0.2985, 0.82], ["O", 0.1816, 0.3417, 0.6223], ["O", 0.0654, 0.2839, 0.7055], ["O", 0.8441, 0.157, 0.6206], ["O", 0.6657, 0.8053, 0.616], ["O", 0.7993, 0.3979, 0.7336], ["Mg", 0.2888, 0.4531, 0.7897], ["Mg", 0.162, 0.5173, 0.9412], ["La", 0.5717, 0.7506, 0.7634], ["La", 0.5593, 0.1612, 0.8705], ["O", 0.3072, 0.1387, 0.6189], ["O", 0.6729, 0.323, 0.9646], ["O", 0.2287, 0.9067, 0.7728], ["O", 0.4122, 0.5837, 0.8217], ["O", 0.3094, 0.6917, 0.6175], ["La", 0.3783, 0.0198, 0.9354], ["La", 0.3097, 0.7682, 0.7023], ["La", 0.8054, 0.4251, 0.926], ["O", 0.8601, 0.2323, 0.782], ["O", 0.7651, 0.2203, 0.9061], ["O", 0.5138, 0.3438, 0.7176], ["O", 0.4848, 0.1951, 0.6699], ["O", 0.664, 0.5521, 0.9103], ["O", 0.5378, 0.5052, 0.6199], ["La", 0.6454, 0.2028, 0.7038], ["O", 0.4998, 0.3368, 0.8595], ["O", 0.1795, 0.8622, 0.9613], ["Mg", 0.3068, 0.0619, 0.6918], ["O", 0.1289, 0.9115, 0.8405], ["Mg", 0.5116, 0.3335, 0.9525], ["Mg", 0.809, 0.6383, 0.8816], ["Mg", 0.4971, 0.7987, 0.948], ["O", 0.2855, 0.3242, 0.8933], ["O", 0.3727, 0.7174, 0.7461], ["O", 0.4226, 0.0081, 0.7165], ["O", 0.0847, 0.6857, 0.7325]]}, "definitions": "The barrier for holes is the channel's valence edge less the insulator's, and that for electrons is the insulator's conduction edge less the channel's. By our own rule, the glass's valence edge passes over one filled level for every 20 anions, which in oxides usually puts it 0.2 to 0.7 eV under the highest, and with nitrogen can put it further. Its conduction edge passes over up to as many empty levels that are spread over fewer than ten atoms.", "run_times": ["r²SCAN and HSE06 on the channel's crystal (4 atoms): 11 s on 16 vCPUs (Intel Xeon).", "melt, quench and vibrations of the glass with PET-MAD, 6 runs (99 atoms): 1,630 to 2,164 s each on 4 vCPUs (AMD EPYC).", "r²SCAN relaxation of the glass in the DFT code, 6 runs (99 atoms): 138 to 864 s each on 16 vCPUs (AMD EPYC, Intel Xeon).", "levels of the glass in the DFT code, once with HSE06 and twice with dielectric-dependent PBE0, 6 runs (99 atoms): 284 to 482 s each on 16 vCPUs (AMD EPYC, Intel Xeon).", "melt and quench of the insulator on the channel with PET-MAD, 10 runs (285 atoms): 633 to 2,396 s each on 16 vCPUs (AMD EPYC, Intel Xeon).", "r²SCAN relaxation of the stack in the DFT code, 10 runs (375 atoms): 370 to 866 s each on 16 vCPUs (AMD EPYC, Intel Xeon)."]}